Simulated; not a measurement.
{"formula": "ZrNb4Mo5", "space_group": "P4/mmm", "property": "orbital make-up of the electronic states", "method": {"name": "r²SCAN, with Löwdin's projections of the states", "program": "our DFT code", "known_error": "In our tests on 61 crystals, our DFT code and VASP agreed within 0.05 eV on a centre and 1 point on a share nine times in ten, but another choice of orbitals often changes a share by 10 to 60% of itself, and typically moves a centre by 0.1 eV, or by 0.3 for an early metal's d and 0.7 for a metal's p."}, "notes": ["Our DFT code projects the states on free atoms' orbitals, made orthogonal by Löwdin's method, and our own script averages over energy, so counts and shares are approximate.", "A shell's centre is the mean energy of the middle 80% of its filled states, over all its element's atoms, and its marks are the means around their 10% and 90% points. Its count includes its share of the bonds, so a formally empty shell has one too.", "Energies are from the Fermi level, and states are counted down to −17 eV. A shell may have gaps between its marks, so its centre is a mean and needn't be a level. Weight in a distant band can pull a mark far out, and the centre too.", "Densities of states are of both spins, and are converged to about 5%, except beside narrow peaks and in dips. Those at the Fermi level are averaged over about 0.1 eV, so beside a steep edge they take in its tail.", "The rest of the states lies in shells that aren't named, such as most elements' outer s, or in no orbital, as between the atoms. Most metals' empty p shells aren't projected on, so their neighbours' counts and shares take in part of that weight."], "values": {"filled_shells": {"Zr 4d": {"electrons_per_atom": 3.1, "centre_eV": -1.68, "lower_mark_eV": -3.3, "upper_mark_eV": -0.3}, "Nb 4d": {"electrons_per_atom": 4.2, "centre_eV": -2.06, "lower_mark_eV": -3.7, "upper_mark_eV": -0.5}, "Mo 4d": {"electrons_per_atom": 5.3, "centre_eV": -1.87, "lower_mark_eV": -3.6, "upper_mark_eV": -0.4}}, "states_at_the_fermi_level_per_eV_per_atom": 0.77, "mean_states_per_eV_per_atom_in_ranges_from_the_fermi_level": {"−1.5 to 0 eV": 1.3, "−0.3 to 0 eV": 1.0, "0 to 0.3 eV": 0.64, "0 to 1.5 eV": 0.49}, "shares_at_the_fermi_level_percent": {"Mo 4d": 51, "Nb 4d": 24, "Zr 4d": 8, "the rest": 17}, "states_at_the_fermi_level_per_eV_per_atom_of_its_element": {"Zr 4d": 0.65, "Nb 4d": 0.45, "Mo 4d": 0.79}}, "structure": {"cell": {"a": 3.236, "c": 16.258}, "sites": [["Zr", "1a", 0, 0, 0], ["Nb", "2g", 0, 0, 0.2035], ["Nb", "2g", 0, 0, 0.4015], ["Mo", "1d", 0.5, 0.5, 0.5], ["Mo", "2h", 0.5, 0.5, 0.1079], ["Mo", "2h", 0.5, 0.5, 0.3033]], "relaxed_in": "r²SCAN", "starting_structure": "a calculated one from the Alexandria database"}, "ground_state": {"method": "r²SCAN", "program": "our DFT code", "energy_above_hull_meV_per_atom": 47, "magnetic_order": "none"}, "notes_on_the_results": {"notes": ["Within 1.5 eV of the Fermi level the density of states, per eV and atom and averaged over about 0.1 eV, is highest (1.70) at −0.60 eV. It stays above half of that from −2.33 to −0.08 eV, which reaches beyond those 1.5 eV. Within 1.5 eV of the Fermi level it is lowest (0.29) at +1.10 eV."]}, "run_times": {"this_property": ["Our DFT code, r²SCAN single point with density of states (10 atoms, 363 k-points, 1,600-point k-mesh for the density of states): 19 s on 16 vCPUs (AMD EPYC)."]}}